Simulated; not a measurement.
{"material": "amorphous SiO₂/largely crystalline HfO₂ with an oxide layer of 75% Sn and 25% Ga", "family": "dipole layers between amorphous silica and largely crystalline hafnia", "design": {"dopant": "Sn", "codopant": "Ga", "share": 25}, "added_cations_1e14_per_cm2": {"Ga": 1.81, "Sn": 5.44}, "method": "Learned potentials made this structure. NEP89 quenched the two films, and PET-MAD relaxed them, and then, with every mass set to 25 u, melted the middle of the stack at 5000 K, held it at 3200 K for 4.5 ps, cooled it to 1400 K in 9 ps and then to 100 K, and relaxed it. r²SCAN at 500 eV (PAW, Γ point, dipole correction) then relaxed it for up to 12 steps, towards 0.12 eV/Å. Atoms tagged 0 stayed where the potentials put them, and those tagged 2 moved as one body. The undoped stacks' and crystalline oxides' values were calculated beforehand in the DFT code, with the same PAW files. A threshold shift is the vacuum step of a blank, which is the same stack with a layer of HfO₂, less this stack's.", "check_against_measurements": "This method missed its check: for six elements, differences between mean shifts were 0.32 V off, where 0.25 was allowed and predicting no change gives 0.44. That supports a large change's direction, and not its size. The other quantities are unchecked. No measured shift was compared for Ga. No measured shift was compared for Sn.", "limits": "There is no silicon channel, gate metal or fixed charge, and the layer was put at the interface by hand. The potentials have no explicit long-range electrostatics. PET-MAD's energies favour large dipoles more than r²SCAN's do, so it probably exaggerates differences between layers. The slab's free faces can set its gap. The melt's height is fixed by an assumed volume for each oxide, which the added thickness mostly repeats.", "note": "This is one small glass. Its step scatters from glass to glass by 0.6 to 1.2 V, depending on the layer, so only the mean of many is a prediction. A state's shares are as the DFT code divides it among the atoms, and another division would give other shares.", "zero_of_the_shifts": "The blank only adds HfO₂ to HfO₂, which should shift nothing, yet its vacuum step lies 0.26 ± 0.05 V from that of the stack with no layer, for an unknown cause. So the zero of these shifts is unsure by about that much, and those from the blank were mostly more negative than the measured ones.", "threshold_shift_of_all_cells_V": {"mean": 0.114, "standard_error": 0.069, "cells": 120, "mean_from_the_stack_with_no_layer": 0.375}, "r2SCAN": {"vacuum_step_hafnia_less_silica_eV": -1.465, "slab_gap_eV": 2.728, "highest_filled_state_shares": {"O": 0.95, "Si": 0.01, "Hf": 0.0, "Sn": 0.01, "Ga": 0.02}, "lowest_empty_state_shares": {"O": 0.58, "Si": 0.04, "Hf": 0.05, "Sn": 0.33, "Ga": 0.0}, "threshold_shift_V": -0.92, "largest_force_left_eV_per_angstrom": 0.251, "dopants": {"Ga": {"effective_coordination_number": 4.83, "oxygen_bond_angstrom": 1.902, "share_of_its_oxygens_on_Si": 0.3, "share_of_its_oxygens_on_Hf": 0.6}, "Sn": {"effective_coordination_number": 4.79, "oxygen_bond_angstrom": 2.037, "share_of_its_oxygens_on_Si": 0.42, "share_of_its_oxygens_on_Hf": 0.54}}, "Si_O_Si_bridges": 40, "oxygens_on_one_Si": 15, "O_O_bonds": 0}, "structure_from_the_learned_potentials": {"cell_angstrom": [10.5, 10.5, 29.0], "elements": "O Si Si Si O O O Si O O O Si Si O Si O Si Si Si O Si O O Si O O O Si Si O O O O O Si O O Si O O Si O O O O Si O O Si O O O O Si O Si O O O Si Si O O Si O O O O O O O O Hf O O Hf O O O O Hf O O Hf Hf O Hf O O O Hf O Hf O O O O O Hf O Hf O O O Hf O O Hf O O Hf Hf O O Hf O O O O Hf Hf O O O O Hf O Hf O O Hf O O O Hf O O O Hf O Hf O O Hf O O Sn O O Sn O O Sn Ga O O O O Sn Ga O Sn O O O Sn O", "tags": "11100011111001000110111001011001110001011000001100101011000001110010000121212211121221122211111221212111221211112122221122111122221211222222112111111111111111111111111", "positions_angstrom": [[4.324, 2.777, 12.085], [4.02, 4.187, 11.367], [6.357, 7.455, 9.108], [1.159, 3.825, 5.902], [6.919, 7.622, 5.918], [6.469, 1.469, 6.139], [10.111, 4.031, 9.833], [8.905, 3.502, 10.88], [1.475, 1.022, 13.296], [8.327, 10.338, 10.758], [1.428, 3.621, 18.355], [8.874, 3.632, 6.227], [10.361, 4.846, 8.402], [6.72, 2.863, 13.214], [3.841, 4.795, 5.706], [1.033, 4.197, 7.488], [7.846, 0.888, 6.816], [7.43, 0.865, 9.948], [4.697, 9.952, 9.877], [4.77, 3.497, 5.307], [6.787, 5.68, 11.578], [1.047, 0.021, 10.826], [3.807, 9.937, 11.188], [8.081, 8.376, 6.801], [1.217, 0.791, 8.138], [7.927, 4.715, 11.06], [1.856, 8.238, 7.319], [7.794, 2.777, 16.512], [0.728, 10.322, 9.32], [8.982, 2.022, 6.521], [10.392, 9.069, 8.771], [5.255, 5.182, 11.469], [5.35, 8.515, 9.706], [7.054, 5.99, 13.118], [2.26, 1.358, 7.036], [3.602, 4.779, 7.305], [3.718, 9.927, 8.529], [8.265, 2.381, 13.544], [2.317, 4.683, 5.113], [7.958, 2.367, 10.224], [5.258, 2.175, 13.285], [7.567, 8.204, 8.361], [1.594, 2.268, 5.887], [10.159, 4.002, 5.276], [4.715, 6.122, 5.384], [6.066, 3.047, 6.19], [2.721, 4.894, 12.07], [5.797, 0.654, 9.972], [0.318, 7.854, 7.795], [0.245, 6.421, 8.568], [2.229, 9.062, 13.014], [8.157, 9.908, 6.26], [5.41, 0.582, 13.151], [4.162, 3.597, 8.247], [9.292, 3.0, 12.396], [1.973, 5.216, 13.483], [7.372, 3.883, 5.665], [3.384, 2.216, 7.848], [7.768, 0.681, 8.402], [3.17, 9.232, 7.153], [5.41, 7.195, 6.394], [3.816, 3.914, 9.774], [6.945, 6.766, 10.395], [1.082, 10.099, 12.567], [5.585, 6.609, 7.909], [2.811, 0.039, 6.259], [10.175, 9.392, 12.794], [9.612, 7.793, 6.674], [8.996, 4.578, 7.55], [4.389, 8.449, 6.462], [5.712, 3.369, 7.762], [0.435, 5.748, 13.3], [4.231, 0.039, 23.458], [9.597, 7.602, 17.875], [5.703, 0.04, 22.073], [3.306, 0.168, 19.695], [2.938, 8.797, 23.83], [8.223, 7.039, 21.879], [4.301, 3.816, 18.316], [1.809, 8.843, 20.189], [0.53, 1.668, 18.327], [8.227, 3.54, 21.88], [7.164, 8.687, 20.312], [4.231, 3.54, 23.461], [6.815, 5.293, 22.365], [6.806, 1.466, 16.878], [3.199, 7.612, 16.024], [5.698, 7.041, 22.071], [0.132, 1.789, 23.881], [0.132, 8.791, 23.884], [5.706, 2.339, 18.637], [1.778, 1.792, 20.125], [8.548, 3.483, 19.716], [7.09, 1.614, 20.019], [3.679, 5.655, 16.658], [2.978, 0.041, 21.872], [5.379, 8.789, 23.886], [0.44, 5.517, 16.326], [9.483, 3.54, 23.461], [7.182, 6.836, 18.435], [1.565, 5.294, 22.359], [4.36, 8.964, 19.92], [8.937, 2.875, 17.706], [9.67, 1.716, 19.884], [1.568, 1.792, 22.358], [0.447, 7.043, 22.068], [4.75, 8.471, 17.168], [6.818, 1.79, 22.366], [4.314, 1.948, 20.099], [1.859, 0.091, 18.229], [7.893, 7.964, 16.795], [8.714, 7.152, 19.767], [5.703, 3.541, 22.074], [6.713, 4.145, 19.328], [1.567, 8.792, 22.357], [0.452, 0.042, 22.067], [0.13, 5.291, 23.884], [5.376, 5.291, 23.887], [9.313, 5.281, 19.932], [2.902, 3.533, 19.758], [9.481, 7.041, 23.461], [8.229, 0.034, 21.88], [2.202, 5.38, 20.253], [7.124, 9.543, 18.057], [2.13, 3.871, 14.458], [8.441, 10.446, 19.602], [2.976, 3.542, 21.877], [9.486, 0.038, 23.46], [8.189, 5.293, 23.834], [8.192, 1.792, 23.836], [0.677, 8.872, 18.334], [2.936, 5.296, 23.83], [6.632, 3.883, 16.8], [8.859, 7.54, 15.052], [6.816, 8.79, 22.364], [2.971, 7.05, 21.875], [0.45, 3.543, 22.068], [2.939, 1.793, 23.829], [4.228, 7.042, 23.459], [5.38, 1.79, 23.887], [3.096, 7.19, 19.782], [1.66, 2.219, 16.399], [8.189, 8.79, 23.837], [5.64, 5.431, 17.598], [1.25, 8.367, 15.925], [2.496, 6.434, 14.46], [4.172, 9.549, 13.118], [9.813, 0.0, 17.975], [4.656, 7.997, 14.285], [0.236, 6.92, 14.927], [8.524, 2.913, 15.087], [4.618, 0.654, 18.038], [2.631, 1.632, 14.783], [5.808, 8.316, 18.96], [9.757, 8.893, 19.998], [6.511, 6.603, 16.045], [2.256, 7.547, 18.013], [3.731, 10.348, 15.215], [6.68, 7.578, 14.178], [8.394, 9.879, 12.533], [4.862, 6.52, 19.185], [1.972, 4.339, 16.491], [6.948, 8.787, 12.675], [6.928, 9.266, 15.479], [8.376, 0.814, 13.625], [5.504, 10.269, 16.46], [4.445, 2.468, 14.682]]}, "structure_after_r2SCAN": {"cell_angstrom": [10.5, 10.5, 29.0], "elements": "O Si Si Si O O O Si O O O Si Si O Si O Si Si Si O Si O O Si O O O Si Si O O O O O Si O O Si O O Si O O O O Si O O Si O O O O Si O Si O O O Si Si O O Si O O O O O O O O Hf O O Hf O O O O Hf O O Hf Hf O Hf O O O Hf O Hf O O O O O Hf O Hf O O O Hf O O Hf O O Hf Hf O O Hf O O O O Hf Hf O O O O Hf O Hf O O Hf O O O Hf O O O Hf O Hf O O Hf O O Sn O O Sn O O Sn Ga O O O O Sn Ga O Sn O O O Sn O", "tags": "11100011111001000110111001011001110001011000001100101011000001110010000121212211121221122211111221212111221211112122221122111122221211222222112111111111111111111111111", "positions_angstrom": [[4.219, 2.744, 12.114], [4.093, 4.129, 11.281], [6.346, 7.466, 9.093], [1.159, 3.825, 5.902], [6.919, 7.622, 5.918], [6.469, 1.469, 6.139], [10.158, 4.009, 9.798], [8.934, 3.552, 10.82], [1.494, 1.125, 13.186], [8.377, 10.712, 10.809], [1.492, 3.889, 18.077], [8.874, 3.632, 6.227], [10.361, 4.846, 8.402], [6.772, 2.863, 13.034], [3.841, 4.795, 5.706], [1.033, 4.197, 7.488], [7.846, 0.888, 6.816], [7.396, 1.072, 9.905], [4.723, 10.012, 9.834], [4.77, 3.497, 5.307], [6.857, 5.6, 11.509], [1.001, 0.081, 10.8], [3.785, 10.065, 11.109], [8.081, 8.376, 6.801], [1.217, 0.791, 8.138], [8.278, 4.895, 11.335], [1.856, 8.238, 7.319], [7.866, 3.011, 16.257], [0.67, 10.358, 9.304], [8.982, 2.022, 6.521], [10.392, 9.069, 8.771], [5.554, 4.73, 11.16], [5.421, 8.577, 9.755], [6.692, 6.023, 13.029], [2.26, 1.358, 7.036], [3.602, 4.779, 7.305], [3.718, 9.927, 8.529], [8.313, 2.385, 13.412], [2.317, 4.683, 5.113], [7.799, 2.649, 10.071], [5.311, 2.203, 13.214], [7.567, 8.204, 8.361], [1.594, 2.268, 5.887], [10.159, 4.002, 5.276], [4.715, 6.122, 5.384], [6.066, 3.047, 6.19], [2.983, 5.118, 11.948], [5.783, 0.752, 9.922], [0.318, 7.854, 7.795], [0.245, 6.421, 8.568], [2.189, 9.122, 12.89], [8.157, 9.908, 6.26], [5.48, 0.61, 13.078], [4.162, 3.597, 8.247], [9.351, 2.804, 12.207], [2.093, 5.422, 13.272], [7.372, 3.883, 5.665], [3.384, 2.216, 7.848], [7.768, 0.681, 8.402], [3.17, 9.232, 7.153], [5.41, 7.195, 6.394], [3.705, 3.857, 9.745], [6.932, 6.637, 10.288], [1.062, 10.197, 12.496], [5.585, 6.609, 7.909], [2.811, 0.039, 6.259], [10.182, 9.454, 12.795], [9.612, 7.793, 6.674], [8.996, 4.578, 7.55], [4.389, 8.449, 6.462], [5.712, 3.369, 7.762], [0.562, 5.926, 12.998], [4.326, 0.294, 23.143], [9.658, 7.857, 17.578], [5.798, 0.295, 21.758], [3.387, 0.405, 19.385], [3.033, 9.051, 23.515], [8.318, 7.293, 21.564], [4.382, 4.056, 18.034], [1.895, 9.093, 19.876], [0.614, 1.901, 18.025], [8.322, 3.794, 21.565], [7.247, 8.945, 20.004], [4.326, 3.794, 23.146], [6.91, 5.547, 22.05], [6.907, 1.686, 16.627], [3.221, 7.846, 15.803], [5.793, 7.295, 21.756], [0.227, 2.044, 23.566], [0.226, 9.046, 23.569], [5.787, 2.58, 18.355], [1.868, 2.034, 19.812], [8.644, 3.75, 19.418], [7.179, 1.874, 19.725], [3.719, 5.892, 16.417], [3.073, 0.295, 21.558], [5.474, 9.043, 23.571], [0.447, 5.746, 15.978], [9.578, 3.794, 23.146], [7.268, 7.07, 18.164], [1.66, 5.549, 22.044], [4.439, 9.223, 19.62], [9.016, 3.151, 17.428], [9.748, 1.974, 19.588], [1.663, 2.046, 22.043], [0.542, 7.298, 21.753], [4.801, 8.708, 16.914], [6.913, 2.044, 22.051], [4.398, 2.188, 19.8], [1.944, 0.328, 17.907], [7.96, 8.167, 16.502], [8.801, 7.41, 19.466], [5.798, 3.795, 21.759], [6.798, 4.401, 19.042], [1.662, 9.047, 22.042], [0.547, 0.296, 21.752], [0.224, 5.546, 23.569], [5.471, 5.546, 23.572], [9.41, 5.544, 19.641], [2.982, 3.78, 19.454], [9.576, 7.295, 23.146], [8.324, 0.288, 21.566], [2.296, 5.63, 19.946], [7.186, 9.774, 17.746], [2.265, 4.068, 14.24], [8.524, 10.71, 19.289], [3.071, 3.797, 21.562], [9.581, 0.292, 23.145], [8.284, 5.547, 23.52], [8.287, 2.047, 23.521], [0.741, 9.123, 18.006], [3.031, 5.551, 23.515], [6.688, 4.096, 16.531], [8.877, 7.666, 14.765], [6.911, 9.045, 22.049], [3.066, 7.304, 21.56], [0.545, 3.797, 21.754], [3.034, 2.048, 23.514], [4.323, 7.297, 23.144], [5.474, 2.044, 23.572], [3.176, 7.443, 19.485], [1.613, 2.459, 16.138], [8.284, 9.044, 23.522], [5.706, 5.657, 17.338], [1.251, 8.601, 15.676], [2.531, 6.653, 14.26], [4.078, 9.715, 13.021], [9.883, 0.264, 17.664], [4.661, 8.156, 14.082], [0.288, 7.176, 14.576], [8.608, 3.124, 14.839], [4.686, 0.906, 17.732], [2.666, 1.825, 14.613], [5.884, 8.554, 18.665], [9.839, 9.159, 19.684], [6.541, 6.814, 15.814], [2.297, 7.76, 17.731], [3.679, 10.492, 15.034], [6.654, 7.71, 13.947], [8.424, 9.991, 12.495], [4.945, 6.77, 18.914], [1.994, 4.616, 16.234], [7.099, 8.785, 12.405], [6.944, 9.43, 15.185], [8.382, 0.841, 13.701], [5.591, 10.481, 16.2], [4.554, 2.512, 14.643]]}, "run_times": ["melt and quench of 2 cells with the learned potential PET-MAD, 64 runs (167 atoms): 2,105 to 6,058 s each on 4 vCPUs (AMD EPYC, Intel Xeon).", "r²SCAN relaxation, 128 runs (167 atoms): 113 to 1,350 s each on 16 vCPUs (AMD EPYC, Intel Xeon).", "HSE06 single point, 4 runs (167 atoms): 551 to 1,048 s each on 16 vCPUs (Intel Xeon)."]}